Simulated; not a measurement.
{"formula": "Ba3YIn4", "space_group": "P4/mmm", "property": "magnetic moments under pressure", "method": {"name": "r²SCAN, from cells of slightly less and more volume with the shape and atoms relaxed, at 0 K", "program": "dft", "known_error": "In our tests of r²SCAN on three strongly magnetic metals, the net moment's fall with pressure was within 12% of the measured one in two of them, but three times too small in YFe₂, and in 29 crystals whose d ln m/d ln V was 1 or more, another meta-GGA found no magnetic order in half, and typically differed by a factor of two in the rest."}, "caution": "The crystal's structure or ground state is in some doubt; see the notes after the results.", "structure": {"cell": {"a": 4.067, "c": 17.039}, "sites": [["Ba", "1a", 0, 0, 0], ["Ba", "2g", 0, 0, 0.2659], ["Y", "1b", 0, 0, 0.5], ["In", "2h", 0.5, 0.5, 0.1305], ["In", "2h", 0.5, 0.5, 0.4059]], "relaxed_in": "r²SCAN", "starting_structure": "a calculated one from the Alexandria database"}, "values": {"log_moment_slope_with_log_volume": 5.51, "hydrostatic_bulk_modulus_GPa": 30.7}, "ground_state": {"method": "r²SCAN", "program": "dft", "energy_above_hull_meV_per_atom": 56, "magnetic_order": "antiferromagnetic", "kind_of_order_is_decided_in_this_method": false}, "notes_on_the_results": {"notes": ["With 2% less and more volume (steps of 0.02 in ln V), and the shape and atoms relaxed, in the same magnetic order, the pressure changes by +0.64 and −0.59 GPa, which is a bulk modulus of 30.7 GPa. Each 1% of volume changes a by 0.37% and c by 0.25%.", "The integral of the spin density's size, which is 0.11 μB per atom, changes by −10.58% when squeezed and by +11.46% when stretched, so d ln m/d ln V is 5.51.", "The remaining notes are on the crystal's structure and ground state.", "The magnetic order is undecided, since the lowest states are too close to rank with confidence. Only some starts reach its moments, and DFT often gives such a metal moments that the real one lacks, so this one's may not be real."]}, "run_times": {"this_property": ["r²SCAN relaxation in a fixed cell, 7 runs (16 atoms, 144 k-points, spin-polarised): from 31 s (2 steps) to 1.7 min (1 step) on 16 vCPUs, summing to 6.3 min."]}}